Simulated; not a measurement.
{"formula": "MgPd8Te2", "space_group": "C2/m", "property": "optical response and colour of a metal", "method": {"name": "r²SCAN", "program": "dft", "known_error": "In our tests on 21 metals, its reflectance near 633 nm missed the measured one by 4 percentage points in the median, but by 19 to 28 in copper, TiN and AuAl₂, and in an earlier test by 38 in VN."}, "notes": ["The spectrum is that of independent particles, without local fields or spin–orbit coupling. The free electrons' damping isn't calculated, but taken as 0.1 eV. The transitions between bands are smeared by 0.1 eV, and their lifetimes, which would smooth peaks and dips, are left out.", "A reflectance is a flat surface's at normal incidence, and the colour is that of its mirror reflection in daylight. They and ε are means over polarisations. The film is free-standing and has that mean ε, and the sunlight is AM1.5G. The sphere is far smaller than the wavelength, and a value for a range is a mean over photon energy.", "The lowest plasmon is taken as the first energy at which ε₁ rises through zero with an ε₂ under 2, or under 5 if that zero is sharp."], "structure": {"cell": {"a": 15.344, "b": 4.089, "c": 6.297, "beta": 109.57}, "sites": [["Mg", "2a", 0, 0, 0], ["Pd", "4i", 0.0842, 0, 0.4572], ["Pd", "4i", 0.1758, 0, 0.9403], ["Pd", "4i", 0.3633, 0, 0.7969], ["Pd", "4i", 0.4642, 0, 0.2556], ["Te", "4i", 0.309, 0, 0.338]], "relaxed_in": "r²SCAN", "starting_structure": "a calculated one from the Alexandria database"}, "values": {"unscreened_plasma_energy_of_free_electrons_eV": 3.62, "least_unscreened_plasma_energy_over_polarisations_eV": 2.8, "polarisation_of_plasmon_and_onset": "in the direction in which the crystal conducts best", "lowest_plasmon_eV": null, "interband_onset_eV": null, "reflectance_percent": {"450 nm": 56, "550 nm": 60, "633 nm": 58, "650 nm": 59}, "permittivity_at_633_nm": {"ε1": -4.1, "ε2": 21}, "interband_ε2": {"0.5 eV": 74, "0.75 eV": 51, "1 eV": 37, "1.25 eV": 34, "1.5 eV": 30, "2 eV": 21, "3 eV": 11, "5 eV": 5.1}, "plasmonic_quality_−ε1/ε2_at_633_nm": 0.2, "colour_CIELAB": {"L*": 82, "a*": -2, "b*": 3, "C*": 3}, "sunlight_absorbed_by_an_opaque_piece_percent": 38, "daylight_through_a_10_nm_film_percent": 23, "width_of_hyperbolic_range_eV": 0.0, "absorption_of_a_small_sphere_in_water_um2_per_um3": {"400 to 700 nm": 17, "700 to 1350 nm": 4.6}, "mean_interband_ε2_from_800_to_2500_nm": 42}, "ground_state": {"method": "r²SCAN", "program": "dft", "energy_above_hull_meV_per_atom": 25, "magnetic_order": "none"}, "notes_on_the_results": {"notes": ["The free electrons' plasma energy is 3.62 eV (4.3 at 37° from c, 3.6 along b and 2.8 at 18° from a). The plasmon is given for light polarised in the direction in which the crystal conducts best. That polarisation's ε₁ first rises through zero at 5.58 eV, but with an ε₂ of 4.8 that is too damped to count as a plasmon. With such a loss a zero counts only if its width is under a fifth of its energy, and this one's width is more than that energy. That polarisation has no plasmon up to 24 eV.", "For light polarised in the direction in which the crystal conducts best, the ε₂ of the transitions between bands is already over 1 at 0.3 eV, the lowest energy that is looked at, so no onset is given.", "At 633 nm, by axis, ε is −11 + 22i at 42° from c, −2.6 + 20i along b and 1.4 + 21i at 23° from a. Depending on the polarisation, the reflectance runs from 53 to 66%, a contrast of 12 points by the unrounded values.", "The absorption of a small sphere of it in water has no strong, clear peak between 0.5 and 5 eV, but rises to 75 μm² per μm³ by 5 eV. The sphere's plasmon needs ε₁ near −3.5 and a small ε₂.", "From 0.67 eV to 1.40 eV, ε₁ is negative for one polarisation and positive for another, and that is the widest of several such stretches. But to count as hyperbolic it has to be larger in size than ε₂ in both, and no such range is 0.05 eV wide. Within that stretch it comes nearest at 1.12 eV, where ε is −14 + 34i at 33° from c and 8.1 + 34i at 13° from a."]}, "run_times": {"this_property": ["r²SCAN single point with independent-particle optics (11 atoms, 405 k-points, 191 bands, k·p interpolation between the k-points): 82 s on 16 vCPUs (AMD EPYC)."]}}